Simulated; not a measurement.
{"formula": "Re2C", "space_group": "P6_3/mmc", "property": "the elastic constants, and the bulk, shear and Young's moduli", "method": {"name": "small strains, starting from the crystal as relaxed in rev-vdW-DF2", "program": "VASP 6.6.1", "run_in": "rev-vdW-DF2", "as_run": ["VASP strained the relaxed crystal, in rev-vdW-DF2."], "in_general": "The cell is strained slightly along each independent direction, its atoms are relaxed, and the elastic constants are read from the stresses, in the ground state's own method and magnetic order. The moduli are Hill's means for a dense polycrystal at 0 K. They say how a perfect crystal gives at first, and nothing of when it yields or breaks. Our DFT code, VASP or ABINIT gives the forces and stresses, and our own scripts fit the constants to them. Outside our DFT code they also relax the atoms, and they correct VASP's stress for its cutoff."}, "notes": ["VASP strained the relaxed crystal, in rev-vdW-DF2."], "values": {"bulk_modulus_in_GPa": 411, "shear_modulus_in_GPa": 270, "Young's_modulus_in_GPa": 665}, "structure": {"cell": {"a": 2.851, "c": 9.87}, "sites": [["Re", "4f", "1/3", "2/3", 0.6082], ["C", "2c", "1/3", "2/3", 0.25]], "relaxed_in": "rev-vdW-DF2", "starting_structure": "a calculated one from the Materials Project"}, "notes_on_the_results": {"notes": ["Elastic constants in GPa (atoms relaxed under strains of about 2%, x along a and y in the plane of a and b): C₁₁ = 736, C₁₂ = 229, C₁₃ = 209, C₃₃ = 955, C₄₄ = 257.", "A polycrystal, by Hill's mean: bulk modulus 411 GPa, shear modulus 270 GPa, Young's modulus 665 GPa, Poisson's ratio 0.23."]}, "run_times": {"this_calculation": ["The learned potential PET-OMat, finite-difference Hessian to precondition DFT's relaxation, 4 runs (6 atoms): 13 to 14 s each on 4 vCPUs (AMD EPYC), summing to 54 s.", "VASP, rev-vdW-DF2 relaxation in a fixed cell for the elastic constants, 4 runs (6 atoms, 4,032 k-points, 3 steps): 4.8 to 14 min each on 16 vCPUs, summing to 36 min.", "Together these used 9.5 vCPU-hours."]}}